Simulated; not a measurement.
{"formula": "Ca2NiRhSn4", "space_group": "Amm2", "property": "orbital make-up of the electronic states", "method": {"name": "r²SCAN, with Löwdin's projections of the states", "program": "our DFT code", "known_error": "In our tests on 61 crystals, our DFT code and VASP agreed within 0.05 eV on a centre and 1 point on a share nine times in ten, but another choice of orbitals often changes a share by 10 to 60% of itself, and typically moves a centre by 0.1 eV, or by 0.3 for an early metal's d and 0.7 for a metal's p."}, "notes": ["Our DFT code projects the states on free atoms' orbitals, made orthogonal by Löwdin's method, and our own script averages over energy, so counts and shares are approximate.", "A shell's centre is the mean energy of the middle 80% of its filled states, over all its element's atoms, and its marks are the means around their 10% and 90% points. Its count includes its share of the bonds, so a formally empty shell has one too.", "Energies are from the Fermi level, and states are counted down to −12 eV, or −17 for Sn 5s and Sn 5p. A shell may have gaps between its marks, so its centre is a mean and needn't be a level. Weight in a distant band can pull a mark far out, and the centre too.", "Densities of states are of both spins, and are converged to about 5%, except beside narrow peaks and in dips. Those at the Fermi level are averaged over about 0.1 eV, so beside a steep edge they take in its tail.", "The rest of the states lies in shells that aren't named, such as most elements' outer s, or in no orbital, as between the atoms. Most metals' empty p shells aren't projected on, so their neighbours' counts and shares take in part of that weight.", "The empty d shell of Ca is projected on for the shares, and not for the counts.", "The d shell of Ca is wide enough to take in part of the neighbours' states, so its weight at the Fermi level can be too high.", "These states are calculated without spin–orbit coupling, which would split Sn 5p."], "structure": {"cell": {"a": 7.414, "b": 4.296, "c": 11.02}, "sites": [["Ca", "2a", 0, 0, 0], ["Ca", "2b", 0.5, 0, 0.1267], ["Ni", "2a", 0, 0, 0.2733], ["Rh", "2b", 0.5, 0, 0.8525], ["Sn", "4c", 0.1988, 0, 0.7095], ["Sn", "4c", 0.2924, 0, 0.4138]], "relaxed_in": "r²SCAN", "starting_structure": "a calculated one from the Open Quantum Materials Database"}, "values": {"filled_shells": {"Ni 3d": {"electrons_per_atom": 9.0, "centre_eV": -1.9, "lower_mark_eV": -2.9, "upper_mark_eV": -1.1}, "Rh 4d": {"electrons_per_atom": 8.6, "centre_eV": -2.55, "lower_mark_eV": -4.3, "upper_mark_eV": -1.2}, "Sn 5s": {"electrons_per_atom": 1.5, "centre_eV": -7.64, "lower_mark_eV": -9.9, "upper_mark_eV": -2.7}, "Sn 5p": {"electrons_per_atom": 3.0, "centre_eV": -3.13, "lower_mark_eV": -6.8, "upper_mark_eV": -0.8}}, "states_at_the_fermi_level_per_eV_per_atom": 0.38, "mean_states_per_eV_per_atom_in_ranges_from_the_fermi_level": {"−1.5 to 0 eV": 0.57, "−0.3 to 0 eV": 0.4, "0 to 0.3 eV": 0.34, "0 to 1.5 eV": 0.37}, "shares_at_the_fermi_level_percent": {"Sn 5p": 39, "Ca 3d": 17, "Rh 4d": 14, "Ni 3d": 14, "Sn 5s": 10, "the rest": 7}, "states_at_the_fermi_level_per_eV_per_atom_of_its_element": {"Ca 3d": 0.25, "Ni 3d": 0.42, "Rh 4d": 0.42, "Sn 5s": 0.074, "Sn 5p": 0.3}}, "ground_state": {"method": "r²SCAN", "program": "our DFT code", "energy_above_hull_meV_per_atom": 3, "magnetic_order": "none"}, "notes_on_the_results": {"notes": ["Within 1.5 eV of the Fermi level the density of states, per eV and atom and averaged over about 0.1 eV, is highest (1.04) at the lower end of that range. Within 1.5 eV of the Fermi level it is lowest (0.29) at +0.90 eV."]}, "run_times": {"this_property": ["Our DFT code, r²SCAN single point with density of states, 2 runs (8 atoms, 405 k-points, 2,304-point k-mesh for the density of states): 54 to 55 s each on 16 vCPUs (AMD EPYC).", "Of these, the runs added for the analysis of the shells (methods run: r²SCAN) used 15 vCPU-minutes.", "Of these, the runs added for the analysis of the Fermi level (methods run: r²SCAN) used 14 vCPU-minutes.", "A calculation may also rest on runs that weren't added for it."]}}